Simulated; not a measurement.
{"conductor": "Cu (fcc)", "boundary": "Σ5 (210)[001] symmetric tilt boundary", "disorientation_deg": 36.9, "series": ["The resistance of grain boundaries in Cu (fcc): symmetric tilt about [001]", "The resistance of grain boundaries in Cu (fcc): symmetric tilt about [11-2]", "The resistance of grain boundaries in Cu (fcc): the misorientation of the (310) twin, on other planes through [001]", "The resistance of the Σ5 (210)[001] symmetric tilt boundary in cubic conductors"], "method": "Landauer transmission at zero bias between two semi-infinite perfect crystals, from plane-wave PAW DFT in our DFT code, in r²SCAN, PBEsol and LAK (the meta-GGA of Lebeda, Aschebrock and Kümmel), all on one structure. The junction's potential comes from a slab of 61 atoms, with about 15 Å or more of each crystal, k-points that span 38 Å or more, a Gaussian smearing of 0.1 eV and no search for lower electronic states. The program then solved that slab again with Fermi–Dirac occupations at 300 K, on k-points that it chose for an error of 1% in the resistance (458 inequivalent ones in r²SCAN, where the table of runs counts the first run's). Each crystal's potential comes from a bulk run of its own. The plane waves fade out smoothly around 450 eV in r²SCAN, 360 eV in PBEsol and 570 eV in LAK. The conductance per area, G, is averaged over the electrons' energies at 300 K, with the atoms at rest, and is summed over 1,322 inequivalent k-points in r²SCAN, which the program refined. With G₁ and G₂ the perfect crystals' ballistic conductances, the specific resistance is 1/G − (1/G₁ + 1/G₂)/2, a formula that takes the arriving electrons' directions to be randomised. 1 fΩ m² is 10⁻¹⁵ Ω m².", "structure_found_by": "The clean boundary is flat, ordered and at 0 K. 1,082 trials on interatomic potentials, ranked by the learned potential PET-MAD, proposed its forms. r²SCAN relaxed the best in a periodic bicrystal, whose boundaries are about 12 Å apart, and this is the lowest that ended soundly, or the simplest that ties with it. It was then set between two perfect crystals at r²SCAN's lattice, which were held at the offset of that bicrystal's grains, and r²SCAN relaxed the 19 Å between them again, in a slab with about 7 Å or more of each.", "tests": "On 15 ordered grain boundaries in 11 conductors, 25 Å of each crystal in the slab changed the resistance by at most 0.5%. Relaxing a region about 10 Å thicker around each of those boundaries changed its resistance by at most 2%. As a second code, SIESTA with TBtrans repeated 200 of our smaller ordered boundaries in PBEsol, on the same structures and by the same formula. Of those, 95 had a guest, and 183 were drawn at random. It gave no result on 2 more. Our DFT code's whole resistance differed from SIESTA's by a median 1.3%, and by at most 20%.", "lab_check": "This method missed its lab check. As a share of what measured polycrystals show for each boundary crossed, which is itself uncertain by up to twofold, the median resistance of clean coincidence boundaries was about 90% in Al, 20% in Cu and 20% in Ni. Against less certain measurements it was about 50% in Au and 80% in Mo. Aluminium's coherent twin resisted 9 times as much as in its one measurement, in each of two programs. Earlier studies by this method missed too, as real boundaries in bulk metals resisted more than the calculated ones.", "results": {"r²SCAN": {"specific_resistance_fOhm_m2": 0.142, "conductance_per_fOhm_m2": 0.9937, "perfect_crystal's_ballistic_conductance_per_fOhm_m2": 1.16, "percent_of_channels_reflected": 14.1, "program's_estimate_of_the_k_sum's_error_in_the_conductance_percent": 0.3}, "PBEsol": {"specific_resistance_fOhm_m2": 0.14, "conductance_per_fOhm_m2": 0.9976, "perfect_crystal's_ballistic_conductance_per_fOhm_m2": 1.16, "percent_of_channels_reflected": 13.9, "program's_estimate_of_the_k_sum's_error_in_the_conductance_percent": 0.3}, "LAK": {"specific_resistance_fOhm_m2": 0.146, "conductance_per_fOhm_m2": 0.9878, "perfect_crystal's_ballistic_conductance_per_fOhm_m2": 1.15, "percent_of_channels_reflected": 14.4, "program's_estimate_of_the_k_sum's_error_in_the_conductance_percent": 0.3}}, "range_across_methods_as_percent_of_their_mean": 4.4, "resistivity_that_one_such_boundary_across_a_line_every_10_nm_would_add_uOhm_cm": {"r²SCAN": 1.42, "PBEsol": 1.4, "LAK": 1.46}, "the_boundary": {"about": "In r²SCAN, for the clean boundary in the periodic bicrystal. A bond joins atoms within 3.05 Å. An atom is disturbed if its neighbours lie, as a root mean square, over a tenth of the shortest bond from their places in either grain.", "lattice_constants_A": [3.576, 3.576, 3.576], "energy_J_m2": 0.999, "excess_volume_A3_per_A2": 0.35, "repeat's_area_A2": 14.3, "the_boundary's_plane_is": "a mirror", "disturbed_atoms_per_nm2": 35.0, "net_bonds_missing_per_nm2": 21.0, "shortest_distances_A": {"bicrystal": {"Cu–Cu": 2.27}, "bulk": {"Cu–Cu": 2.53}}}, "its_electrons": {"method": "r²SCAN", "percent_reflected_at_0.15_eV_below_the_Fermi_level_at_it_and_0.15_eV_above": [13, 14, 15], "least_and_most_Bader_charge_e": {"between_the_crystals": {"Cu": [-0.06, 0.04]}, "in_the_lower_crystal": {"Cu": 0.0}}}, "structure": {"repeat_in_the_plane_A": [[3.5757, 0.0, 0.0], [-1.7878, 3.9977, 0.0]], "lower_crystal": {"fills_the_heights_below_A": 2.973, "vectors_A": [[-3.5757, 0.0, 0.0], [-1.7878, -3.9977, 0.0], [-1.7878, -1.5991, 0.7995]], "atoms_A": [["Cu", 0.894, 0.8, 5.772]]}, "atoms_between_A": [["Cu", 0.894, 1.598, 3.367], ["Cu", 2.682, 0.001, 4.172], ["Cu", -0.894, 2.399, 4.969], ["Cu", 0.894, 0.801, 5.771], ["Cu", 0.894, 3.2, 6.564], ["Cu", 2.682, 1.595, 7.371], ["Cu", 0.894, 0.0, 8.178], ["Cu", 0.894, 2.415, 8.939], ["Cu", 2.682, 0.777, 9.779], ["Cu", -0.894, 3.211, 10.66], ["Cu", 0.894, 1.621, 11.21], ["Cu", 2.682, 0.07, 12.343], ["Cu", 0.894, 1.621, 13.476], ["Cu", -0.894, 3.211, 14.026], ["Cu", 2.682, 0.777, 14.907], ["Cu", 0.894, 2.415, 15.747], ["Cu", 0.894, 0.0, 16.508], ["Cu", 2.682, 1.595, 17.315], ["Cu", 0.894, 3.2, 18.122], ["Cu", 0.894, 0.801, 18.915], ["Cu", -0.894, 2.399, 19.717], ["Cu", 2.682, 0.001, 20.513], ["Cu", 0.894, 1.598, 21.318]], "upper_crystal": {"fills_the_heights_above_A": 21.712, "vectors_A": [[3.5757, 0.0, 0.0], [1.7878, 3.9977, 0.0], [1.7878, 1.5991, 0.7995]], "atoms_A": [["Cu", 0.894, 3.198, 18.114]]}}, "run_times": ["r²SCAN relaxation between two leads, in our DFT code (41 atoms): 29 s on 16 vCPUs (AMD EPYC).", "r²SCAN transmission in our DFT code (61 atoms): 110 s on one H200.", "PBEsol transmission in our DFT code (61 atoms): 81 s on one H200.", "LAK transmission in our DFT code (61 atoms): 132 s on one H200."]}